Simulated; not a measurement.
{"formula": "Cu2V2O7", "space_group": "C2/c", "property": "relaxed structure and formation energy", "method": {"name": "r²SCAN", "program": "dft", "known_error": "On oxides and halides in our tests, it missed measured formation enthalpies by 0.07 eV per atom and volumes by 1% on average. Its competing phases and elements may have used any of our builds. Put on one zero, their energies agreed within 0.13 meV per atom in nine of ten, but about one magnetic run in fifty ended in another state."}, "notes": ["The hull is built from a list of measured and predicted phases of these elements, in the same method. Most of those were relaxed by a learned potential and then loosely by DFT, which in a few left the potential's cell as it was.", "In our tests the cohesive energies of 22 transition metals missed by 0.4 eV per atom on average, and a compound carries its elements' errors in proportion.", "A label such as O1 counts that element's sites, in the structure's order.", "The formation energy is relative to fcc Cu, bcc V and O₂ molecules.", "r²SCAN can choose the wrong magnetic order, or give one to a crystal that really has none."], "caution": "Some of these results are doubtful; see the notes after them.", "structure": {"cell": {"a": 7.75, "b": 7.951, "c": 10.087, "beta": 109.86}, "sites": [["Cu", "8f", 0.1889, 0.0714, 0.4856], ["V", "8f", 0.2211, 0.2797, 0.7861], ["O", "4e", 0, 0.6307, 0.25], ["O", "8f", 0.1237, 0.0903, 0.1023], ["O", "8f", 0.2741, 0.405, 0.1371], ["O", "8f", 0.2394, 0.2512, 0.3731]], "relaxed_in": "r²SCAN", "before_relaxation": {"source": "a calculated one from the Materials Project", "space_group": "C2/c", "cell": {"a": 7.466, "b": 8.219, "c": 10.14, "beta": 109.5}, "sites": [["Cu", "8f", 0.2319, 0.0709, 0.495], ["V", "8f", 0.2498, 0.2482, 0.7949], ["O", "4e", 0, 0.7441, 0.25], ["O", "8f", 0.1531, 0.0886, 0.102], ["O", "8f", 0.1746, 0.4261, 0.1146], ["O", "8f", 0.2024, 0.2539, 0.3657]]}}, "values": {"formation_energy_eV_per_atom": -1.888, "energy_above_hull_meV_per_atom": 0, "cohesive_energy_eV_per_atom": 5.25, "band_gap_eV": 1.37, "gap_is_direct": false, "least_direct_gap_eV": 1.46, "density_g_per_cm3": 3.87, "volume_Å3_per_atom": 13.29, "magnetic_order": "antiferromagnetic", "kind_of_order_is_decided_in_this_method": true, "net_moment_μB_per_formula_unit": 0.0, "dimensions_of_bonding": 3, "is_polar": false, "nearest_neighbours_Å": {"V–O": 1.65, "Cu–O": 1.9}, "neighbours": {"Cu": "5 O (4 at 1.90 to 1.95 and 1 at 2.28 Å)", "V": "4 O at 1.65 to 1.78 Å [VO₄ tetrahedron]", "O1": "2 V at 1.78 Å (133° apart)", "O2": "1 V at 1.69 Å and 2 Cu at 1.92 and 2.28 Å", "O3": "1 V at 1.65 Å and 1 Cu at 1.90 Å (V–O–Cu 160°)", "O4": "1 V at 1.75 Å and 2 Cu at 1.95 Å"}, "shortest_distances_of_other_pairs_Å": {"Cu–Cu": 2.98, "Cu–V": 3.18, "V–V": 3.25}, "lowest_mixture_of_other_formulas": [{"formula": "Cu3V2O8", "space_group": "P2_1/c", "share_of_atoms": 0.591, "formation_energy_eV_per_atom": -1.714, "structure_is_from": "the Materials Project"}, {"formula": "CuV2O6", "space_group": "P-1", "share_of_atoms": 0.409, "formation_energy_eV_per_atom": -2.122, "structure_is_from": "the Materials Project"}], "energy_above_that_mixture_meV_per_atom": -7}, "measured": ["Measured at an unlisted temperature: a = 7.689 Å, b = 8.029 Å, c = 10.107 Å and β = 110.25° (Neues Jahrbuch für Mineralogie, Monatshefte, page 41, 1989; COD 9009357). The relaxed volume is 0.1% smaller. In the measured cell, the relaxed fractional coordinates put every atom within 0.08 Å of its measured place.", "The measured optical gap is 1.91 eV, at 0.11 GPa, at room temperature, by optical absorption, on a single crystal, taken here to be of the form with space group C2/c (Turnbull et al., Inorganic Chemistry, 2022).", "The measured magnetic order of its Cu atoms is antiferromagnetic (quoted by Turnbull et al., Inorganic Chemistry, 2022).", "A real order can be non-collinear, or repeat over a longer distance than any of the few arrangements that are calculated.", "Measured: band gap 2.22 eV (powder, diffuse reflectance).", "Measured: density 3.869 g/cm³ (β (ziesite), calculated from X-ray cell).", "Measured: density 3.86 g/cm³ (β (ziesite), measured specific gravity, synthetic).", "Measured: volume 13.30 Å³/atom (diffraction)."], "notes_on_the_results": {"notes": ["DFT reaches this structure both by itself and after a learned potential has taken the relaxation's first steps. No distortion of lower symmetry was looked for, except any that an order of spins or orbitals brings, so the crystal may be unstable against one.", "The crystal's relaxation moved far from the starting structure.", "Through its 5 O, Cu shares edges with 2 Cu, and corners with 5 V. Through its 4 O, V shares corners with 5 Cu and 1 V (V–O–V 133°).", "Another structure of this formula, a measured one (COD 9001053) in space group Fdd2, lies 8 meV per atom above the crystal.", "The relaxed crystal is itself among the listed phases, one from the Materials Project, and the Materials Project or the COD lists a sample in its space group.", "The band gap is indirect, from the zone-boundary point k = (0, 1, 0) to a point near k = (0.24, 0, −0.49). The least direct gap lies at a point near k = (0.24, 0, −0.49). Here k is in the reciprocal axes of the conventional cell.", "Without a U, the gap in r²SCAN of a compound with moments on an open d shell can be several times too narrow."]}, "run_times": {"relaxation_and_ground_state": ["The learned potential PET-OMat, first guess at the structure, which DFT may not use (22 atoms): 58 s on 4 vCPUs (AMD EPYC).", "r²SCAN single point, 6 runs (22 atoms, 30 k-points): from 11 s (light settings) to 29 s (spin-polarised, light settings) on 4 vCPUs (AMD EPYC), summing to 1.9 min.", "r²SCAN single point, 9 runs (spin-polarised): from 8 s (22 atoms, 48 k-points, light settings) to 85 s (22 atoms, 144 k-points) on 16 vCPUs, summing to 3.6 min.", "r²SCAN relaxation, 3 runs (22 atoms, spin-polarised): from 21 s (30 k-points, 9 steps) to 22 s (30 k-points, 6 steps) on 16 vCPUs (AMD EPYC), summing to 65 s.", "r²SCAN single point with band energies, 2 runs (22 atoms, 144 k-points, spin-polarised): 42 s (bands at 17 k-points) and 54 s (bands at 78 k-points) on 16 vCPUs (AMD EPYC).", "Together these used 1.9 vCPU-hours."]}}